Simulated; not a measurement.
{"formula": "MgTa2O6", "space_group": "P4_2/mnm", "property": "the electronic and static permittivities, Born charges and optical vibrations at Γ", "method": {"name": "a repeat of the dielectric response, starting from the crystal as relaxed in r²SCAN", "program": "VASP 6.6.1", "run_in": "r²SCAN", "the_first_calculation_was_run_in": "r²SCAN", "as_run": ["VASP calculated the response to a field from finite fields, and the vibrations at Γ from displacements in r²SCAN, for the crystal as our DFT code relaxed it."], "by_quantity": ["birefringence: r²SCAN, of the electrons alone, at long wavelengths; in size", "refractive index: r²SCAN, of the electrons alone, at long wavelengths"], "the_first_calculation_in_general": "Perturbation theory gives the electronic permittivity and, except in most magnets, the Born charges. Where it can't take the ground state's functional, another stands in. Harmonic vibrations give the ions' part. Against measurements, r²SCAN's electronic permittivity was typically 5% off (HSE06's 2%), at worst 31% high or 66% low, and the top frequency 3%. Across 120 crystals, r²SCAN's static permittivity was typically 4% off below 20, and 21% above. Our DFT code gives the electrons' response and force constants. A repeat uses VASP. Our own scripts take slopes where runs give only forces or Berry phases, impose symmetry and sum rules, find the modes, and apply Gonze and Lee's formulas.", "caveats": ["VASP's response to a field is on a fixed k-mesh, and unlike our DFT code's has no test of its own error."]}, "notes": ["VASP calculated the response to a field from finite fields, and the vibrations at Γ from displacements in r²SCAN, for the crystal as our DFT code relaxed it.", "VASP's response to a field is on a fixed k-mesh, and unlike our DFT code's has no test of its own error. We set its finite fields up to 2.5 times as strong as those from which VASP warns of tunnelling."], "structure": {"cell": {"a": 4.724, "c": 9.191}, "sites": [["Mg", "2a", 0, 0, 0], ["Ta", "4e", 0, 0, 0.3322], ["O", "4f", 0.3106, 0.3106, 0], ["O", "8j", 0.2977, 0.2977, 0.3244]], "relaxed_in": "r²SCAN", "starting_structure": "a measured one from the Crystallography Open Database"}, "values": {"electronic_permittivity": 4.66, "static_permittivity": 29.3, "refractive_index": 2.158, "birefringence": 0.098, "lowest_optical_vibration_at_Γ_in_cm⁻¹": 35, "highest_vibration_at_Γ_without_the_longitudinal_shift_in_cm⁻¹": 897, "highest_vibration_at_Γ_with_the_longitudinal_shift_in_cm⁻¹": 897}, "notes_on_the_results": {"notes": ["Electronic permittivity ε∞, with the ions held: 4.52 in the plane of a and b and 4.94 along c, with a mean of 4.66. Well below the gap and above the vibrations, the mean gives a refractive index of 2.158, and the birefringence is 0.098, with the higher index for a field along c.", "Born charges in e, as means over directions: Mg +2.35 (principal values +2.06, +2.48 and +2.53), Ta +7.09 (principal values +6.04, +7.54 and +7.69), O1 −2.58 (principal values −4.08, −2.39 and −1.27), O2 −2.84 (principal values −5.30, −1.88 and −1.35).", "Static permittivity, with the ions free and the cell held: 28.8 in the plane of a and b and 30.1 along c, with a mean of 29.3. Of the 24.6 that the ions add to the mean, 12.1 comes from the vibration at 219 cm⁻¹ (kinetic energy 74% O and 23% Ta), 7.84 from that at 288 cm⁻¹ (79% O and 21% Ta) and 2.04 from that at 529 cm⁻¹ (93% O). The polar vibrations' mean frequency, weighted by what each adds and taken over inverse squares, is 256 cm⁻¹.", "Optical vibrations at Γ, without the longitudinal shift, run from 35 to 897 cm⁻¹, and number 51. The lowest one's kinetic energy is 99% Ta, and the highest one's 99% O. With the field that a long polar wave brings, the polar vibrations reach 891 cm⁻¹ at most, so the highest frequency is still the 897 of one that isn't polar."]}, "run_times": {"this_calculation": ["VASP, r²SCAN finite-field permittivity and Born charges with their ground state (18 atoms, 75 k-points): 1.7 h on 16 vCPUs (AMD EPYC).", "VASP, r²SCAN forces in one displaced cell for Γ phonons, 16 runs (18 atoms, 75 k-points): 63 s to 3.6 min each on 16 vCPUs, summing to 36 min.", "Together these used 37 vCPU-hours."]}}